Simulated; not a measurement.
{"material": "CaIn2", "space_group": "P6_3/mmc (194)", "method": "Plane-wave PAW DFT in our DFT code, on a perfect, fully ordered crystal, which may really be disordered, or stable only at another pressure or temperature. The main method, r²SCAN, relaxed it at 0 K within its space group, and searched its primitive cell for a lower electronic or magnetic state. Its Fermi surface is in r²SCAN, PBEsol, LAK (the meta-GGA of Lebeda, Aschebrock and Kümmel), HSE06 and r²SCAN with spin–orbit coupling, all from that structure and any moments, with no further search. Spin–orbit coupling is left out unless it's named. The interpolated bands were cut into sheets at a row of energies, for a thermal mean at 295 K, and Chambers's formula was summed over the electrons' semiclassical orbits on them, without magnetic breakdown. Except in any section on phonons, the scattering isn't calculated. Every state is assumed to have either the same mean free path λ or the same relaxation time, whose size then cancels from the weak-field Hall coefficient.", "definitions": "The Hall tensor R is that of E = (R B) × J, and is negative for electrons. Its mean is a third of its trace. The Hall density is 1/|eR|, from that mean, and counts the carriers only for a single round pocket. ρλ is the resistivity times an equal path, and its mean is that of the mean conductivity. The Hall mobility is the size of the mean R over the mean resistivity, so in an anisotropic metal it mixes directions. It's left out where the anisotropy is extreme, or puts it above the mobility for every choice of axes. The ballistic conductance is per area of the named plane. x lies along a, y in the plane of a and b, and z at right angles to both.", "tests": "Our tests, as shares of a Hall tensor's largest component (or of 0.5e-10 m³/C, if that is more), for assumed scattering: in the main method, finer meshes and sheets moved about 4,000 metals' tensors at 0 K by a median 0.3%, about one in 100 by over 10%, and the worst by 56%. Our own sum over the triangles stands in for the orbits where the usual sheets failed, where ρλ differs over tenfold between directions, or where the tensors at 0 and 295 K lie very far apart. In PBEsol, VASP with BoltzTraP2 repeated 131 cells of up to 8 atoms within a median 2.5% for equal paths and 5% for equal times, though a tenth were over about 20% off, and the worst 73%. The finer settings moved the mean transverse magnetoresistance at 100 T nm by a median 0.3% of itself and up to 20%, where it's over 0.001%. HSE06's k-mesh is twice as coarse as the others', and neither it nor the phonons' meshes were tested.", "lab_check": "Our Hall coefficients missed their lab check, which was fixed beforehand for equal paths. In 15 nonmagnetic compounds at room temperature, two of them silicides and none an aluminide, the main method's differed from the measured ones by a median 59%, with one sign wrong, and 5 of 14 elements' signs were wrong too. For equal times the compounds' differed by 57%, with no sign wrong. With the phonons' own scattering they differed by 39%, with no sign wrong, in the 14 that gave a value. Most of the measurements are of films or were read off figures, and three doubtful ones were left out. Other studies of three of our worst misses, which we looked for only afterwards, differ from those used by up to tenfold and lie nearer to ours, so these figures may overstate our errors up to twofold.", "series": ["The Ca–In system: Hall coefficients"], "doubts": ["Some of these results are doubtful; see the notes after them."], "with_the_phonons'_scattering": "Its phonons weren't calculated, so its stability is unchecked too.", "Hall_coefficient_at_295_K_for_assumed_scattering_1e-10_m3_C": {"r²SCAN": {"equal_mean_free_paths": {"field along a": -1.96, "field along c": -13.9, "mean": -5.93}, "equal_relaxation_times": {"field along a": 52.8, "field along c": 20.0, "mean": 41.8}}, "PBEsol": {"equal_mean_free_paths": {"field along a": -7.45, "field along c": -14.6, "mean": -9.85}, "equal_relaxation_times": {"field along a": 24.1, "field along c": 4.48, "mean": 17.6}}, "LAK": {"equal_mean_free_paths": {"field along a": -0.721, "field along c": -12.3, "mean": -4.59}, "equal_relaxation_times": {"field along a": 52.1, "field along c": 19.1, "mean": 41.1}}, "HSE06": {"equal_mean_free_paths": {"field along a": -0.916, "field along c": -13.3, "mean": -5.04}, "equal_relaxation_times": {"field along a": 46.3, "field along c": 14.6, "mean": 35.7}}, "r²SCAN with spin–orbit coupling": {"equal_mean_free_paths": {"field along a": -3.44, "field along c": -14.5, "mean": -7.12}, "equal_relaxation_times": {"field along a": 41.6, "field along c": 13.5, "mean": 32.2}}}, "its_mean_for_equal_paths": {"sign": "All 5 methods with a value have it negative, though they share that assumption.", "range_across_methods_1e-10_m3_C": 5.26, "as_percent_of_their_mean_size": 81.0, "equal_times_give_the_opposite_sign_in": ["r²SCAN", "PBEsol", "LAK", "HSE06", "r²SCAN with spin–orbit coupling"]}, "by_band_in_r²SCAN_for_equal_paths": {"about": "The bands near the Fermi level, upwards in energy, but for those with next to no part. Two that a screw axis sticks together on a face of the zone count as one.", "bands": [{"percent_of_the_conductivity": 4.7, "part_of_the_mean_Hall_coefficient_1e-10_m3_C": 7.5}, {"percent_of_the_conductivity": 39.6, "part_of_the_mean_Hall_coefficient_1e-10_m3_C": 28.3}, {"percent_of_the_conductivity": 55.7, "part_of_the_mean_Hall_coefficient_1e-10_m3_C": -41.8}]}, "magnetoresistance": {"about": "The rise of the resistivity in a field, in % and to no finer than 0.001, for equal paths. It depends only on the field times the path. A mean is over fields and currents along x, y and z. These values have no lab check.", "transverse_mean": {"r²SCAN": {"100 T nm": 1.7, "1000 T nm": 94.0}, "PBEsol": {"100 T nm": 2.2, "1000 T nm": 80.0}, "LAK": {"100 T nm": 1.6, "1000 T nm": 95.0}, "HSE06": {"100 T nm": 1.7, "1000 T nm": 91.0}, "r²SCAN with spin–orbit coupling": {"100 T nm": 1.6, "1000 T nm": 92.0}}, "longitudinal_mean": {"r²SCAN": {"100 T nm": 0.26, "1000 T nm": 5.2}, "PBEsol": {"100 T nm": 0.6, "1000 T nm": 9.5}, "LAK": {"100 T nm": 0.23, "1000 T nm": 4.7}, "HSE06": {"100 T nm": 0.28, "1000 T nm": 5.1}, "r²SCAN with spin–orbit coupling": {"100 T nm": 0.2, "1000 T nm": 5.0}}, "in_r²SCAN_at_100_T_nm": {"field along x": {"current along x": 0.27, "current along y": 1.4, "current along z": 1.8}, "field along y": {"current along x": 1.4, "current along y": 0.3, "current along z": 1.8}, "field along z": {"current along x": 2.0, "current along y": 2.0, "current along z": 0.19}}}, "Fermi_surface": {"r²SCAN": {"rho_lambda_1e-16_ohm_m2": {"along a": 61.4, "along c": 133.0, "mean": 74.8}, "mean_speed_1e5_m_s": 6.4, "ballistic_conductance_1e15_S_m2": {"(0001)": 0.0671, "(10-10)": 0.112, "(11-20)": 0.113, "(10-11)": 0.105}}, "PBEsol": {"rho_lambda_1e-16_ohm_m2": {"along a": 43.7, "along c": 96.3, "mean": 53.4}, "mean_speed_1e5_m_s": 6.19, "ballistic_conductance_1e15_S_m2": {"(0001)": 0.0929, "(10-10)": 0.157, "(11-20)": 0.159, "(10-11)": 0.147}}, "LAK": {"rho_lambda_1e-16_ohm_m2": {"along a": 62.1, "along c": 134.0, "mean": 75.6}, "mean_speed_1e5_m_s": 6.55, "ballistic_conductance_1e15_S_m2": {"(0001)": 0.067, "(10-10)": 0.111, "(11-20)": 0.112, "(10-11)": 0.104}}, "HSE06": {"rho_lambda_1e-16_ohm_m2": {"along a": 59.0, "along c": 128.0, "mean": 72.0}, "mean_speed_1e5_m_s": 7.07, "ballistic_conductance_1e15_S_m2": {"(0001)": 0.07, "(10-10)": 0.116, "(11-20)": 0.118, "(10-11)": 0.109}}, "r²SCAN with spin–orbit coupling": {"rho_lambda_1e-16_ohm_m2": {"along a": 61.9, "along c": 137.0, "mean": 75.7}, "mean_speed_1e5_m_s": 6.21, "ballistic_conductance_1e15_S_m2": {"(0001)": 0.065, "(10-10)": 0.111, "(11-20)": 0.112, "(10-11)": 0.104}}}, "at_0_K": {"Hall_coefficient_1e-10_m3_C": {"r²SCAN": {"equal_mean_free_paths": {"field along a": -1.29, "field along c": -12.9, "mean": -5.17}, "equal_relaxation_times": {"field along a": 53.2, "field along c": 20.1, "mean": 42.2}}, "PBEsol": {"equal_mean_free_paths": {"field along a": -9.89, "field along c": -17.1, "mean": -12.3}, "equal_relaxation_times": {"field along a": 27.1, "field along c": 5.23, "mean": 19.8}}, "LAK": {"equal_mean_free_paths": {"field along a": -0.91, "field along c": -11.9, "mean": -4.57}, "equal_relaxation_times": {"field along a": 52.2, "field along c": 19.2, "mean": 41.2}}, "HSE06": {"equal_mean_free_paths": {"field along a": -0.72, "field along c": -12.6, "mean": -4.69}, "equal_relaxation_times": {"field along a": 46.3, "field along c": 14.7, "mean": 35.8}}, "r²SCAN with spin–orbit coupling": {"equal_mean_free_paths": {"field along a": -2.85, "field along c": -13.6, "mean": -6.42}, "equal_relaxation_times": {"field along a": 41.8, "field along c": 13.4, "mean": 32.3}}}, "largest_change_of_a_component_with_finer_meshes_and_sheets_in_r²SCAN": {"equal_mean_free_paths": {"1e-10_m3_C": 0.02, "percent_of_the_largest_component": 0.2}, "equal_relaxation_times": {"1e-10_m3_C": 0.063, "percent_of_the_largest_component": 0.1}}}, "copper_calculated_likewise": {"Hall_coefficient_at_295_K_1e-10_m3_C": {"with_the_phonons'_scattering": {"r²SCAN": -0.399, "PBEsol": -0.389, "RPBE": -0.477}, "equal_mean_free_paths": {"r²SCAN": -0.357, "PBEsol": -0.358, "LAK": -0.35, "HSE06": -0.375}, "equal_relaxation_times": {"r²SCAN": -0.452, "PBEsol": -0.453, "LAK": -0.444, "HSE06": -0.472}}, "transverse_magnetoresistance_at_100_T_nm_percent": {"r²SCAN": 0.027, "PBEsol": 0.027, "LAK": 0.027, "HSE06": 0.028}}, "structure_in_r²SCAN": {"conventional_cell": {"lengths_A": [4.9008, 4.9008, 7.8008], "angles_deg": [90.0, 90.0, 120.0]}, "primitive_vectors_A": [[4.9008, 0.0, 0.0], [-2.4504, 4.2442, 0.0], [0.0, 0.0, 7.8008]], "fractional_sites": [["Ca", 0.0, 0.0, 0.25], ["Ca", 0.0, 0.0, 0.75], ["In", 0.3333, 0.6667, 0.0496], ["In", 0.6667, 0.3333, 0.5496], ["In", 0.6667, 0.3333, 0.9504], ["In", 0.3333, 0.6667, 0.4504]]}, "notes_on_the_results": {"doubts": ["The mean Hall coefficient's sign depends on the scattering: r²SCAN's for equal paths is the opposite of that for equal times, and so may be wrong.", "In r²SCAN its bands' parts of the mean Hall coefficient for equal paths nearly cancel, so unequal scattering could change even its sign.", "In r²SCAN its ρλ differs 2.2-fold between directions, so a polycrystal's Hall coefficient can lie far from this mean."]}, "run_times": ["r²SCAN relaxation of the crystal, with a search for lower electronic states, in our DFT code (6 atoms): 46 s on 32 vCPUs (AMD EPYC).", "r²SCAN Fermi sheets at 295 K, with their orbits in a magnetic field, in our DFT code (6 atoms): 50 s on 16 vCPUs (AMD EPYC).", "r²SCAN Fermi sheets at 0 K, with their orbits in a magnetic field, in our DFT code, 2 runs (6 atoms): 23 to 42 s each on 16 vCPUs (Intel Xeon).", "PBEsol Fermi sheets at 295 K, with their orbits in a magnetic field, in our DFT code (6 atoms): 354 s on 16 vCPUs (Intel Xeon).", "PBEsol Fermi sheets at 0 K, with their orbits in a magnetic field, in our DFT code (6 atoms): 21 s on 16 vCPUs (Intel Xeon).", "LAK Fermi sheets at 295 K, with their orbits in a magnetic field, in our DFT code (6 atoms): 65 s on 16 vCPUs (Intel Xeon).", "LAK Fermi sheets at 0 K, with their orbits in a magnetic field, in our DFT code (6 atoms): 14 s on 16 vCPUs (Intel Xeon).", "HSE06 Fermi sheets at 295 K, with their orbits in a magnetic field, in our DFT code (6 atoms): 54 s on 16 vCPUs (Intel Xeon).", "HSE06 Fermi sheets at 0 K, with their orbits in a magnetic field, in our DFT code (6 atoms): 53 s on 16 vCPUs (Intel Xeon).", "r²SCAN with spin–orbit coupling Fermi sheets at 295 K, with their orbits in a magnetic field, in our DFT code (6 atoms): 143 s on 16 vCPUs (Intel Xeon).", "r²SCAN with spin–orbit coupling Fermi sheets at 0 K, with their orbits in a magnetic field, in our DFT code (6 atoms): 32 s on 16 vCPUs (Intel Xeon)."]}